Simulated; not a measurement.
{"step": "H2O* → OH* + H*", "covered_by": "tmm*, 3 in the cell, or 2.2 a nm²", "abbreviations": {"tmm": "trimethylenemethane, C4H6"}, "face": "Ru(10-15)", "about": "Part of a network of reactions for the thermal atomic layer deposition of Ru on itself. The slab was cut from the crystal at rev-vdW-DF2's lattice (a = 2.711, c = 4.276 Å), and is 7.2 Å thick, with its lowest 50% of atoms held. It has narrow (0001) terraces, between steps of both close-packed sorts. In rev-vdW-DF2's tests of this slab with Cl, CO and an adatom, a finer k-mesh than the energies' moved an energy of adsorption by up to 0.01 eV (0.6%), a wider cell (where the site was the same) by 0.01 eV (0.6%), and more held layers by 0.13 eV (7.0%), where the percentages are of those energies' mean size.", "method": "Plane-wave PAW DFT in our DFT code. rev-vdW-DF2 made the structures and vibrations, from starts that learned potentials proposed, and r²SCAN+rVV10, optB88-vdW and RPBE are single points on those structures. optB88-vdW is close kin to rev-vdW-DF2, so their agreement shows little. RPBE has no dispersion, so it binds large fragments too weakly, to the slab and to each other. A star marks what is adsorbed. Energies are electronic, with no zero-point energy unless they say so. PET-MAD ran with D3 dispersion. The slab is Ru80, with its lowest 40 atoms held, in a cell of 1.35 nm² by 22.5 Å, with a dipole correction. Its k-mesh is 2×2 shifted for structures and 3×3 for energies, which are extrapolated from a Gaussian smearing of 0.2 eV. Each energy had a search for lower electronic states. rev-vdW-DF2's also tested for a magnet, and the other methods have spin only where it found one. In a bond or a structure the slab's atoms are marked (s) and the layer's (l), and z is from the slab's highest atom under the layer alone. Atoms count as bonded within 1.22 times the sum of their covalent radii plus 0.1 Å, and hollows of different stacking aren't told apart. Wavenumbers are with the slab held still, so by the reduced mass the stretch of a bond to one of its atoms is too low, by up to about half where that atom is much the lighter. The layer is held still too, so the stretch of a heavy atom's bond to one of its light atoms can be several times too low. The layer's copies are spectators, and whatever the equation names is added to them. Every structure has that same count, which stay whole on the slab but are arranged anew, and its energy is taken against the layer alone, as its own search arranged it, which needn't be the lowest way. What is added can squeeze the spectators into the rest of a small cell, which can cost more than on a wide face at this coverage. Only a metal atom that is added, bare or in a complex, may bond to spectators, and not if one of its ligands is their like. Any other bond to one counts as another species, and so as another step. Whether such a layer would form, or last at a process's temperature, isn't tested here. Each reactant and product is at its lowest found, in a cell of its own with the whole layer.", "the_layer_alone_in_rev-vdW-DF2": {"copies_by_their_bonds": {"C to 1 Ru (×4)": 2, "C to 1 Ru (×3)": 1}}, "search": "The learned potential PET-MAD began 18 scans and 40 guesses with the bonds half made, tried tops in 64 further arrangements of the spectators, and refined the lowest. Another search began from a low pose of H2O* that DFT had relaxed, and DFT also tried pulling that apart. DFT tried only the lowest few paths, and a lower one may exist. Moves between sites, of the spectators too, are taken to be faster than the step.", "known_errors": ["Against 15 barriers of small molecules on Ru, Rh, Ir and NiAl, derived from measurements (three are those of functionals that match molecular beams, one of them RPBE), the mean absolute error was 0.41 eV (46% of the mean size) in rev-vdW-DF2, 0.50 (55%) in r²SCAN+rVV10, 0.35 (39%) in optB88-vdW and 0.16 (18%) in RPBE. On average rev-vdW-DF2 put the 7 from the gas 0.56 eV (77%) too low, the 5 splittings on the surface 0.29 eV (31%) too low and the 3 recombinations 0.28 eV (22%) too high. In rev-vdW-DF2, 29 differences between them of over 0.2 eV (0.87 on average) were 58% off, and 86% had the right sign. So rev-vdW-DF2 missed our pass mark (0.2 eV and 25%, with differences under 50% off and 85% right in sign). RPBE met it. Trends between faces are barely tested. No measured case had a halogen, a precursor or a large ligand, or was on Mo or a silicide.", "That check is of clean faces. Among spectators only two values were checked, water's binding among O on Ru and CO's barrier to burning among O on Rh (with 0.44 of a layer, against the measured 0.5), and the mean absolute error was 0.18 eV (20% of the mean size) in rev-vdW-DF2, 0.33 (37%) in r²SCAN+rVV10, 0.18 (21%) in optB88-vdW and 0.27 (30%) in RPBE. These are too few for a pass.", "A lower arrangement may exist. A fragment that is no step's reactant has seldom had such a start.", "Of 161 random states and tops on covered faces, a search twice as long from another seed found one lower by over 0.1 eV for 29 (18%), by 1.12 eV at most, and only a higher one for 25. It found one for 1 of the 2 that had none.", "In 14 random cases with no spin in the narrower cells, VASP's r²SCAN+rVV10 gave the saddles' heights over their two ends within 0.008 eV of this program's on average (1.0% of their mean size), and 0.04 eV at worst."], "outcome": "The top is a saddle that was converged on DFT's forces, with a negative curvature along its mode. DFT relaxations from its two sides gave the structures before and after it. Those could stop at 0.05 eV/Å, so either may be a shelf and no true minimum.", "top_above_the_reactants_eV": {"covered": {"r²SCAN+rVV10": 0.69, "optB88-vdW": 0.67, "RPBE": 0.78}, "clean": {"rev-vdW-DF2": 0.5, "r²SCAN+rVV10": 0.54, "optB88-vdW": 0.55, "RPBE": 0.69}}, "top_above_the_free_molecule_eV": {"covered": {"rev-vdW-DF2": 0.05, "r²SCAN+rVV10": -0.01, "optB88-vdW": 0.08, "RPBE": 0.65, "range": "0.66 eV, 334% of their mean size (0.09 eV without RPBE)", "signs": "too near zero to tell"}, "clean": {"rev-vdW-DF2": -0.34, "r²SCAN+rVV10": -0.46, "optB88-vdW": -0.28, "RPBE": 0.29}}, "top_above_the_products_eV": {"covered": {"rev-vdW-DF2": 1.73, "r²SCAN+rVV10": 1.85, "optB88-vdW": 1.8, "RPBE": 2.03, "range": "0.30 eV, 16% of their mean size (0.12 eV without RPBE)"}, "clean": {"rev-vdW-DF2": 1.33, "r²SCAN+rVV10": 1.45, "optB88-vdW": 1.39, "RPBE": 1.46}}, "reaction_energy_eV": {"covered": {"r²SCAN+rVV10": -1.15, "optB88-vdW": -1.13, "RPBE": -1.26, "signs": "agree"}, "clean": {"rev-vdW-DF2": -0.83, "r²SCAN+rVV10": -0.91, "optB88-vdW": -0.84, "RPBE": -0.77}}, "rise_of_the_top_from_the_clean_face_eV": {"rev-vdW-DF2": 0.39, "r²SCAN+rVV10": 0.45, "optB88-vdW": 0.36, "RPBE": 0.37, "range": "0.09 eV, 23% of their mean size (0.09 eV without RPBE)", "signs": "agree"}, "rates": {"about": "By transition-state theory, at kT/h over the highest in free energy of the top and the two sides, with no tunnelling, diffusion or count of equivalent paths. Where two fragments meet, a constant is per site, and is to be multiplied by both coverages. The adsorbate's atoms vibrate harmonically on a rigid slab, with imaginary modes and those under 50 cm⁻¹ raised to that, which understates the entropy of what is loosely bound. They leave out the layer's own vibrations and the entropy of its arrangements.", "°C": [200, 300, 400], "forward": {"rev-vdW-DF2_zero_point_change_to_the_top_eV": -0.22, "rev-vdW-DF2_prefactor_over_the_top_at_300_°C_per_s": "2.3e+12", "log10_rate_constant_per_s": {"rev-vdW-DF2": [8.0, 8.8, 9.4], "r²SCAN+rVV10": [7.3, 8.2, 8.9], "optB88-vdW": [7.6, 8.4, 9.1], "RPBE": [6.4, 7.5, 8.3], "range": [1.6, 1.3], "range_without_RPBE": [0.7, 0.6, 0.5]}}, "backward": {"rev-vdW-DF2_zero_point_change_to_the_top_eV": -0.1, "rev-vdW-DF2_prefactor_over_the_top_at_300_°C_per_s": "9.4e+12", "log10_rate_constant_per_s": {"rev-vdW-DF2": [-4.4, -1.3, 0.9], "r²SCAN+rVV10": [-5.7, -2.4, 0.0], "optB88-vdW": [-5.2, -2.0, 0.3], "RPBE": [-7.7, -4.0, -1.4], "range_without_RPBE": [1.3, 0.9]}}, "from_the_gas": {"about": "Of an ideal gas that is trapped at every collision, and then either leaves or takes this step, on 15 sites a nm². It assumes a free way to where the path begins, which may be a ready hole in the layer, so the real chance may be orders of magnitude lower.", "collisions_per_site_and_s_at_10_Pa": [19000.0, 17000.0, 16000.0], "log10_chance_per_collision_if_the_way_in_is_free": {"rev-vdW-DF2": [-1.8, -1.9, -1.9], "r²SCAN+rVV10": [-1.2, -1.4, -1.5], "optB88-vdW": [-2.1, -2.1, -2.1], "RPBE": [-8.2, -7.2, -6.4], "range": [7.0, 5.8, 4.9], "range_without_RPBE": [0.9, 0.7, 0.6]}}}, "in_rev-vdW-DF2": {"apart": {"H2O*": "O to 1 Ru", "H*": "H to 2 Ru", "OH*": "O to 2 Ru"}, "along_the_path": {"before": {"parting_O1–H3_Å": 0.99, "bonded": "O to 1 Ru"}, "top": {"eV_against_the_top_on_the_structures_mesh": 0.0, "parting_O1–H3_Å": 1.44, "bonded": "O to 1 Ru; H to 1 Ru"}, "after": {"eV_against_the_top_on_the_structures_mesh": -0.92, "parting_O1–H3_Å": 3.38, "bonded": "O to 1 Ru; H to 3 Ru"}}, "at_the_top": {"bonds_to_the_slab_Å": {"O1–Ru(s)": [2.08], "H3–Ru(s)": [2.01]}, "own_bonds_Å": {"O1–H2": 0.98}, "bader_charge_e": -0.38, "bader_charges_e": {"O1": -1.03, "H2": 0.52, "H3": 0.13}, "work_function_eV": {"the_layer_alone": 4.16, "with_it": 4.19}, "wavenumbers_cm-1": "1174i 129 200 326 408 607 620 762 3572", "to_the_nearest_spectators_Å": ["H2–H(l) 1.81", "H2–H(l) 3.13", "O1–H(l) 4.56"], "structure_Å": "O1 0.00 0.00 1.37; H2 -0.30 -0.85 1.76; H3 -0.83 0.24 0.22; Ru(s) 1.55 -0.30 0.01; Ru(s) -2.18 -0.70 -0.93; H(l) -0.97 -2.52 1.52; H(l) 1.55 -3.23 2.61; H(l) 4.31 1.45 0.99"}}, "doubts": ["The barrier to getting through the layer from the gas has no estimate here, and may be what limits this step."], "notes_on_the_results": {"doubts": ["The top is taken against the reactant's rearranged layer too."]}, "run_times": ["a search for a fragment's layers with the learned potential PET-MAD (160 atoms): 4,257 s on 16 vCPUs (AMD EPYC).", "anneals by molecular dynamics, and relaxations with a learned potential, and not DFT (110 atoms): 30 s on one shared H100.", "relaxations with a learned potential, and not DFT (110 atoms): 2 s on one shared H100.", "rev-vdW-DF2 relaxation of a slab in our DFT code, 5 runs (110 atoms): 110 to 416 s each on 16 vCPUs (AMD EPYC).", "rev-vdW-DF2 single point on a slab in our DFT code, with a search for lower electronic states, 6 runs (110 to 113 atoms): 42 to 561 s each on 16 vCPUs (AMD EPYC).", "a search for a fragment's poses with the learned potential PET-MAD (83 atoms): 184 s on 16 vCPUs (AMD EPYC).", "a search for a step's saddles with the learned potential PET-MAD, 3 runs (83 to 113 atoms): 1,003 to 2,356 s each on 16 vCPUs (AMD EPYC, Intel Xeon).", "a search for a fragment's poses among spectators with the learned potential PET-MAD (113 atoms): 386 s on 16 vCPUs (AMD EPYC).", "rev-vdW-DF2 search for a saddle and its ends in our DFT code, with the learned potential PET-MAD choosing the steps, 3 runs (113 atoms): 972 to 4,026 s each on 16 vCPUs (AMD EPYC, Intel Xeon).", "r²SCAN+rVV10 single point on a slab in our DFT code, with a search for lower electronic states, 3 runs (110 to 113 atoms): 201 to 262 s each on 16 vCPUs (AMD EPYC).", "optB88-vdW single point on a slab in our DFT code, with a search for lower electronic states, 3 runs (110 to 113 atoms): 61 to 102 s each on 16 vCPUs (AMD EPYC, Intel Xeon).", "RPBE single point on a slab in our DFT code, with a search for lower electronic states, 3 runs (110 to 113 atoms): 52 to 72 s each on 16 vCPUs (AMD EPYC).", "rev-vdW-DF2 force constants of an adsorbate by finite differences in our DFT code (113 atoms): 1,141 s on 16 vCPUs (Intel Xeon)."]}